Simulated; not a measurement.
{"formula": "HfZn2", "space_group": "Fd-3m", "property": "the elastic constants, and the bulk, shear and Young's moduli, in a hybrid", "method": {"name": "small strains in a hybrid, starting from the crystal as relaxed in r²SCAN0", "program": "dft", "run_in": "r²SCAN0", "in_general": "The crystal is strained slightly along each independent direction, in the hybrid that relaxed it and its own magnetic order. Each cell's atoms are relaxed on a coarse k-mesh, and r²SCAN's change of stress on a fine one corrects for that, except in a magnetic or correlated insulator, or where a strain nearly closes r²SCAN's gap. The moduli are Hill's means at 0 K. The DFT code relaxes the crystal and each strained cell's atoms, and gives the stresses. Our own scripts combine them and fit the constants."}, "caution": "Some of these results are doubtful; see the notes after them.", "values": {"bulk_modulus_in_GPa": 120, "shear_modulus_in_GPa": 92, "Young's_modulus_in_GPa": 220}, "structure": {"origin_choice": 2, "cell": {"a": 7.319}, "sites": [["Hf", "8a", 0.125, 0.125, 0.125], ["Zn", "16d", 0.5, 0.5, 0.5]], "relaxed_in": "r²SCAN0", "starting_structure": "a measured one from the Crystallography Open Database"}, "notes_on_the_results": {"notes": ["The DFT code strained the relaxed crystal in r²SCAN0. Its largest moment is 0.71 μB. Its stresses are corrected for a coarse k-mesh by runs of r²SCAN. r²SCAN has next to no gap there, so a second coarse mesh checks that correction. With unscreened exchange a metal's shear constants may be further off. HSE06 is poor for d metals. In a magnetic alloy or element, r²SCAN0 has several states of the d orbitals, and one of lower symmetry may lie below this one. In our tests in HSE06 one did in four of eight such metals, by 0.04 to 0.21 eV per atom.", "Elastic constants in GPa (atoms relaxed under strains of about 2%): C₁₁ = 229, C₁₂ = 65.2, C₄₄ = 99.2.", "A polycrystal, by Hill's mean: bulk modulus 120 GPa, shear modulus 91.9 GPa, Young's modulus 220 GPa, Poisson's ratio 0.19.", "With 216 k-points on the coarse mesh in place of 125, the bulk and shear moduli are 121 and 87.8 GPa, and single strains' stiffnesses move by up to 6%.", "Held at r²SCAN0's lattice and not its own, and with its atoms relaxed, r²SCAN gives a bulk modulus of 116 GPa and a shear modulus of 74.0 GPa."], "on_the_method": {"caveats": ["The DFT code strained the relaxed crystal in r²SCAN0. Its largest moment is 0.71 μB. Its stresses are corrected for a coarse k-mesh by runs of r²SCAN.", "With 216 k-points on the coarse mesh in place of 125, the bulk and shear moduli are 121 and 87.8 GPa, and single strains' stiffnesses move by up to 6%.", "r²SCAN has next to no gap there, so a second coarse mesh checks that correction. With unscreened exchange a metal's shear constants may be further off. HSE06 is poor for d metals. In a magnetic alloy or element, r²SCAN0 has several states of the d orbitals, and one of lower symmetry may lie below this one. In our tests in HSE06 one did in four of eight such metals, by 0.04 to 0.21 eV per atom."]}}, "run_times": {"this_calculation": ["r²SCAN relaxation in a fixed cell for the elastic constants, 3 runs (6 atoms, 13×13×13 k-mesh, spin-polarised): from 12 s (1 step) to 99 s (3 steps) on 16 vCPUs (AMD EPYC), summing to 3.1 min.", "r²SCAN0 relaxation in a fixed cell for the elastic constants, 3 runs (6 atoms, 5×5×5 k-mesh, spin-polarised): from 48 s (1 step) to 2.8 min (3 steps) on 16 vCPUs (AMD EPYC), summing to 6.2 min.", "r²SCAN single point for the elastic constants, 6 runs (6 atoms, spin-polarised): from 18 s (5×5×5 k-mesh) to 51 s (13×13×13 k-mesh) on 4 vCPUs (AMD EPYC), summing to 3.6 min.", "r²SCAN single point for the elastic constants, 2 runs (6 atoms, 13×13×13 k-mesh, spin-polarised): 32 to 36 s each on 16 vCPUs (AMD EPYC).", "r²SCAN0 single point for the elastic constants, 2 runs (6 atoms, 6×6×6 k-mesh, spin-polarised): 99 s to 2.6 min each on 16 vCPUs (AMD EPYC).", "Together these used 4.2 vCPU-hours."]}}